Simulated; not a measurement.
{"formula": "C4H11N9O8", "space_group": "P-1", "property": "orbital make-up of the electronic states", "method": {"name": "r²SCAN+rVV10, with Löwdin's projections of the states", "program": "our DFT code", "known_error": "In our tests on 61 crystals, our DFT code and VASP agreed within 0.05 eV on a centre and 1 point on a share nine times in ten, but another choice of orbitals often changes a share by 10 to 60% of itself, and typically moves a centre by 0.1 eV, or by 0.3 for an early metal's d and 0.7 for a metal's p."}, "notes": ["Our DFT code projects the states on free atoms' orbitals, made orthogonal by Löwdin's method, and our own script averages over energy, so counts and shares are approximate.", "A shell's centre is the mean energy of the middle 80% of its filled states, over all its element's atoms, and its marks are the means around their 10% and 90% points. Its count includes its share of the bonds, so a formally empty shell has one too.", "What a shell has below the lowest energy that is counted, as in the 2s bands of N, O and F, is left out, so its count can be short.", "Energies are from the valence-band top, and states are counted down to −12 eV. A shell may have gaps between its marks, so its centre is a mean and needn't be a level. Weight in a distant band can pull a mark far out, and the centre too.", "The shares of the highest filled and the lowest empty state are means over any states that are degenerate with them. Those within 0.3 eV can differ, since a flatter band nearby can outweigh that state.", "The rest of the states lies in shells that aren't named, such as most elements' outer s, or in no orbital, as between the atoms.", "The remaining notes are on the crystal's structure and ground state.", "In a crystal of molecules, the gap in r²SCAN+rVV10 was typically 35 to 45% narrower than by G₀W₀ in our tests."], "structure": {"cell": {"a": 6.146, "b": 8.436, "c": 12.527, "alpha": 109.05, "beta": 103.93, "gamma": 94.28}, "sites": [["C", "2i", 0.2232, 0.3616, 0.3065], ["C", "2i", 0.2426, 0.3109, 0.4582], ["C", "2i", 0.2574, 0.23, 0.5437], ["C", "2i", 0.2727, 0.031, 0.6172], ["H", "2i", 0.1753, 0.9579, 0.1174], ["H", "2i", 0.1194, 0.2698, 0.9229], ["H", "2i", 0.2186, 0.8197, 0.2428], ["H", "2i", 0.219, 0.7068, 0.3232], ["H", "2i", 0.229, 0.783, 0.0443], ["H", "2i", 0.2491, 0.9656, 0.433], ["H", "2i", 0.2551, 0.5733, 0.5627], ["H", "2i", 0.2801, 0.2148, 0.7888], ["H", "2i", 0.2832, 0.5353, 0.9165], ["H", "2i", 0.3182, 0.6724, 0.8584], ["H", "2i", 0.3864, 0.32, 0.9769], ["O", "2i", 0.1615, 0.8387, 0.1079], ["O", "2i", 0.2109, 0.1986, 0.1187], ["O", "2i", 0.2032, 0.4687, 0.1602], ["O", "2i", 0.243, 0.822, 0.3239], ["O", "2i", 0.2576, 0.3248, 0.9144], ["O", "2i", 0.2863, 0.6942, 0.7097], ["O", "2i", 0.3079, 0.963, 0.8104], ["O", "2i", 0.3342, 0.6566, 0.9334], ["N", "2i", 0.2112, 0.3414, 0.1862], ["N", "2i", 0.2299, 0.2319, 0.3457], ["N", "2i", 0.2304, 0.5137, 0.384], ["N", "2i", 0.242, 0.4791, 0.4817], ["N", "2i", 0.2581, 0.0609, 0.5165], ["N", "2i", 0.2736, 0.8706, 0.6153], ["N", "2i", 0.2693, 0.3071, 0.6549], ["N", "2i", 0.2789, 0.1817, 0.6998], ["N", "2i", 0.2909, 0.8485, 0.7166]], "relaxed_in": "r²SCAN+rVV10", "starting_structure": "a measured one from the Crystallography Open Database"}, "values": {"filled_shells": {"C 2p": {"electrons_per_atom": 1.9, "centre_eV": -5.73, "lower_mark_eV": -9.7, "upper_mark_eV": -1.6}, "H 1s": {"electrons_per_atom": 0.4, "centre_eV": -7.33, "lower_mark_eV": -9.6, "upper_mark_eV": -4.5}, "O 2p": {"electrons_per_atom": 4.7, "centre_eV": -3.65, "lower_mark_eV": -7.9, "upper_mark_eV": -1.3}, "N 2p": {"electrons_per_atom": 3.0, "centre_eV": -5.26, "lower_mark_eV": -9.6, "upper_mark_eV": -1.4}}, "shares_within_0.3_eV_of_the_valence_band_top_percent": {"N 2p": 66, "O 2p": 17, "C 2p": 16, "the rest": 1}, "shares_within_0.3_eV_of_the_conduction_band_bottom_percent": {"N 2p": 48, "O 2p": 47, "C 2p": 3, "the rest": 2}, "shares_of_the_highest_filled_state_percent": {"N 2p": 65, "C 2p": 18, "O 2p": 16, "the rest": 1}, "shares_of_the_lowest_empty_state_percent": {"O 2p": 47, "N 2p": 47, "C 2p": 3, "H 1s": 1, "the rest": 3}}, "ground_state": {"method": "r²SCAN+rVV10", "program": "our DFT code", "energy_above_hull_meV_per_atom": 342, "magnetic_order": "none"}, "notes_on_the_results": {"notes": ["The remaining notes are on the crystal's structure and ground state.", "Its volume ends 7% smaller than in the measured structure from which it began. The calculation leaves out thermal and zero-point expansion."]}, "run_times": {"this_property": ["Our DFT code, r²SCAN+rVV10 single point with density of states (64 atoms, 60 k-points, 350-point k-mesh for the density of states): 2.7 min on 16 vCPUs (AMD EPYC)."]}}